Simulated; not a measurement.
{"formula": "ZnSnP2", "space_group": "I-42d", "property": "relaxed structure and ground state", "method": {"name": "PBEsol", "program": "dft", "in_general": "The crystal is relaxed with density functional theory in a plane-wave PAW code, using PBEsol, a GGA functional, with spin. DFT starts from a learned potential's guess (PET-MAD or PET-OMat) where that lies near the starting structure, and from the starting structure too where the guess goes far. A few collinear magnetic orders are tried wherever a moment survives, and the relaxation keeps the starting symmetry unless such an order lowers it. All this is at 0 K, for perfectly ordered crystals, without zero-point energy, spin–orbit coupling, a Hubbard U or long-range dispersion forces."}, "values": {"volume_Å3_per_atom": 22.28, "density_g_per_cm3": 4.58, "formation_energy_eV_per_atom": -0.183, "band_gap_eV": 0.8, "least_direct_gap_eV": 0.8, "magnetic_order": "none"}, "structure": {"cell": {"a": 5.621, "c": 11.281}, "sites": [["Zn", "4a", 0, 0, 0], ["Sn", "4b", 0, 0, 0.5], ["P", "8d", 0.2256, 0.25, 0.125]], "relaxed_in": "PBEsol", "starting_structure": "a calculated one from the Materials Project", "before_relaxation": {"space_group": "I-42d", "cell": {"a": 5.648, "c": 11.324}, "sites": [["Zn", "4a", 0, 0, 0], ["Sn", "4b", 0, 0, 0.5], ["P", "8d", 0.2286, 0.25, 0.125]]}}, "notes_on_the_results": {"notes": ["Relaxed ZnSnP₂: space group I-42d, 8 atoms in the primitive cell, 22.28 Å³ per atom, 4.58 g/cm³", "Neighbours: Zn has 4 P at 2.36 Å [ZnP₄ tetrahedron]. Sn has 4 P at 2.52 Å [SnP₄ tetrahedron]. P has 2 Zn at 2.36 Å and 2 Sn at 2.52 Å. The shortest Zn–Sn distance is 3.97 Å, Zn–Zn 3.98 Å and Sn–Sn 3.98 Å.", "Formation energy: −0.183 eV per atom, from hcp Zn (space group P6_3/mmc), white Sn (space group I4_1/amd; PBEsol puts this form 26 meV per atom lower than grey Sn) and black P (space group Cmce; measured enthalpies start from red P or else from white P, which lies higher).", "Magnetism: no moments survive from a start with parallel spins.", "Band gap (PBEsol): 0.80 eV, direct, at Γ."]}, "run_times": {"this_calculation": ["PBEsol single point, 3 runs (8 atoms): from 4 s (256 k-points) to 7 s (75 k-points, spin-polarised) on 4 vCPUs (AMD EPYC), summing to 16 s.", "PBEsol relaxation (8 atoms, 5×5×5 k-mesh, 5 steps): 13 s on 4 vCPUs (AMD EPYC).", "PBEsol single point with band energies, 2 runs (8 atoms, 147 k-points): 8 s (bands at 3 k-points) and 22 s (bands at 70 k-points) on 4 vCPUs (Intel Xeon).", "Together these used 3.9 vCPU-minutes."]}}